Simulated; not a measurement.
{"material": "amorphous As₅₀Sn₁₀Sb₇Te₃₃", "nominal_atomic_percent": {"As": 50.0, "Sb": 7.0, "Sn": 10.0, "Te": 33.0}, "how_its_cells_were_made": "A learned potential (a NEP) cooled 6 melts of about 100 atoms (starting temperature 1200 K) at 0.7 K/ps, under 0.3 GPa, and another, PET-MAD, annealed them. VASP, in r²SCAN+rVV10 without spin, then relaxed each glass's atoms and volume at 0 K. The melts were cooled under a load, which was chosen to bring six trial glasses near their measured densities. So fast a quench leaves more disorder than a real glass has, and the composition may really crystallise or unmix.", "cells": 6, "density": {"method": "The volume that VASP's r²SCAN+rVV10 gave after the learned potential's quench.", "known_error": "It was about 4% under the measured density in 32 chalcogenide glasses and films.", "g_per_cm3": 5.56}, "thermal_conductivity": {"method": "Calculated by the harmonic theory of Allen and Feldman, in r²SCAN+rVV10 without spin, by our plane-wave PAW DFT code. That relaxed each cell's atoms again at its volume, to 0.003 eV/Å, and found its force constants by perturbation theory, at 300 eV and Γ. They were interpolated to 4×4×4 wavevectors. The long-ranged forces of the Born charges are left out in every cell, where the filled and empty levels at that k-point, which may be a defect's, lie within 0.5 eV, and the levels there are smeared by 0.05 eV. A mode's diffusivity sums its couplings to the others by the heat flux, and we gave that sum's delta function a Gaussian's standard deviation of 0.33 to 0.35 meV, which is four spacings of the lower half of the modes. The modes have Bose–Einstein statistics, and the structure is frozen at every temperature. Anharmonicity, the long free paths of sound waves, any electrons' heat and a film's interfaces are left out.", "known_error": "It usually reads low, and it failed its check on changes. For about 35 chalcogenide glasses and films at room temperature, it gave a median of about 0.75 of the measured value, and 0.6 to 1.15 for eight in ten. Most bulk selenides read about 0.7, as did Ge₂Sb₂Te₅, the best-measured film, while one laboratory's films and two Te-rich glasses mostly read high. It followed the changes among bulk Ge–Ga–Se glasses, but among like tellurides it did worse than assuming none. Other temperatures are unchecked, and many such glasses soften or crystallise below 600 K.", "numerical_tests": "In tests on about ten chalcogenide cells, another k-point moved the value at 300 K by up to 4%, and the recommended 500 eV by about 1% at most. Leaving out the Born charges' forces lowered it by 2 to 6%. VASP's force constants, with our own sum, gave 7% more in one cell. Twice the atoms moved GeSe₂'s by −1 ± 3%.", "at_300_k_w_per_m_k": 0.157, "its_standard_error_over_the_cells": 0.004, "by_cell_at_300_k_w_per_m_k": {"1": 0.148, "2": 0.158, "3": 0.172, "4": 0.162, "5": 0.152, "6": 0.15}, "thermal_diffusivity_at_300_k_mm2_per_s": 0.117, "by_temperature_w_per_m_k": {"100 K": 0.146, "150 K": 0.152, "200 K": 0.155, "250 K": 0.156, "300 K": 0.157, "400 K": 0.158, "500 K": 0.158, "600 K": 0.158}}, "minimum_thermal_conductivity": {"method": "Cahill and Pohl's formula, for comparison, with the speeds of sound from Voigt's averages of VASP's r²SCAN+rVV10 elastic constants. For those a learned potential proposed how the ions follow a strain.", "known_error": "It reads high. For about 35 chalcogenides, the value at 300 K was a median 1.3 times the measured one, and 1.1 to 2.1 for eight in ten. Such cells' Young's moduli average about 14% under the measured ones, so the speeds are probably a little low.", "longitudinal_and_transverse_speeds_km_per_s": [2.49, 1.38], "at_300_k_w_per_m_k": 0.3, "at_high_temperature_w_per_m_k": 0.3}, "thermodynamics": {"method": "Our harmonic sums over the same r²SCAN+rVV10 modes of our DFT code, at constant volume.", "known_error": "They weren't checked against measurements. They leave out anharmonicity, expansion, the glass transition and the configurational entropy.", "heat_capacity_j_per_g_k": {"100 K": 0.191, "150 K": 0.219, "200 K": 0.231, "250 K": 0.237, "300 K": 0.241, "400 K": 0.245, "500 K": 0.246, "600 K": 0.247}, "vibrational_entropy_at_300_k_j_per_k_and_mole_of_atoms": 44.8, "zero_point_energy_mev_per_atom": 22.0}, "vibrations": {"method": "Our sums over the same harmonic r²SCAN+rVV10 modes and Allen–Feldman diffusivities of our DFT code, with the cells pooled. A participation ratio is 1 where all atoms share a mode's energy equally.", "known_error": "They weren't checked against measurements. In four cells of various glasses, VASP's wavenumbers agreed within about 5 cm⁻¹ (root mean square). So small a cell describes the lowest band poorly, and overstates a localised mode's participation ratio.", "columns": ["per cent of the modes", "their mean diffusivity in mm²/s", "per cent of the conductivity at 300 K", "their mean participation ratio at Γ"], "by_wavenumber_per_cm": {"0 to 20": [2.3, 0.517, 10.4, 0.34], "20 to 40": [9.9, 0.296, 25.9, 0.44], "40 to 60": [13.6, 0.212, 25.3, 0.45], "60 to 80": [12.5, 0.153, 16.7, 0.44], "80 to 100": [10.2, 0.104, 9.3, 0.38], "100 to 120": [8.0, 0.067, 4.7, 0.28], "120 to 140": [7.1, 0.039, 2.4, 0.2], "140 to 160": [4.9, 0.025, 1.0, 0.12], "160 to 180": [6.1, 0.021, 1.1, 0.1], "180 to 200": [7.3, 0.022, 1.3, 0.13], "200 to 220": [8.2, 0.017, 1.2, 0.13], "220 to 240": [6.4, 0.012, 0.6, 0.1], "240 to 260": [3.2, 0.006, 0.2, 0.06], "260 to 280": [0.3, 0.0, 0.0, 0.02]}}, "run_times": ["r²SCAN+rVV10 relaxation, perturbation theory and Allen–Feldman sums in our DFT code, 6 runs (98 to 102 atoms): 910 to 1,201 s each on 16 vCPUs (AMD EPYC, Intel Xeon)."]}